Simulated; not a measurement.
{"formula": "C19H17NO2", "space_group": "P-1", "property": "orbital make-up of the electronic states", "method": {"name": "r²SCAN+rVV10, with Löwdin's projections of the states", "program": "our DFT code", "known_error": "In our tests on 61 crystals, our DFT code and VASP agreed within 0.05 eV on a centre and 1 point on a share nine times in ten, but another choice of orbitals often changes a share by 10 to 60% of itself, and typically moves a centre by 0.1 eV, or by 0.3 for an early metal's d and 0.7 for a metal's p."}, "notes": ["Our DFT code projects the states on free atoms' orbitals, made orthogonal by Löwdin's method, and our own script averages over energy, so counts and shares are approximate.", "A shell's centre is the mean energy of the middle 80% of its filled states, over all its element's atoms, and its marks are the means around their 10% and 90% points. Its count includes its share of the bonds, so a formally empty shell has one too.", "Energies are from the valence-band top, and states are counted down to −12 eV. A shell may have gaps between its marks, so its centre is a mean and needn't be a level. Weight in a distant band can pull a mark far out, and the centre too.", "The shares of the highest filled and the lowest empty state are means over any states that are degenerate with them. Those within 0.3 eV can differ, since a flatter band nearby can outweigh that state.", "The rest of the states lies in shells that aren't named, such as most elements' outer s, or in no orbital, as between the atoms.", "The remaining notes are on the crystal's structure and ground state.", "In a crystal of molecules, the gap in r²SCAN+rVV10 was typically 35 to 45% narrower than by G₀W₀ in our tests."], "caution": "Some of these results are doubtful; see the notes after them.", "structure": {"cell": {"a": 8.077, "b": 8.491, "c": 10.333, "alpha": 90.22, "beta": 99.93, "gamma": 104.36}, "sites": [["C", "2i", -0.0007, 0.4267, 0.2355], ["C", "2i", 0.0168, 0.5428, 0.3355], ["C", "2i", 0.062, 0.1573, 0.2795], ["C", "2i", 0.0942, 0.3545, 0.6773], ["C", "2i", 0.1257, 0.5867, 0.8775], ["C", "2i", 0.1841, 0.9584, 0.167], ["C", "2i", 0.2165, 0.084, 0.2871], ["C", "2i", 0.2198, 0.3667, 0.7899], ["C", "2i", 0.2129, 0.0754, 0.0549], ["C", "2i", 0.2349, 0.4821, 0.8899], ["C", "2i", 0.2516, 0.0162, 0.4237], ["C", "2i", 0.2853, 0.3684, 0.2347], ["C", "2i", 0.3493, 0.1485, 0.5254], ["C", "2i", 0.346, 0.8958, 0.1795], ["C", "2i", 0.3657, 0.225, 0.2554], ["C", "2i", 0.3993, 0.1629, 0.1206], ["C", "2i", 0.4762, 0.2701, 0.4977], ["C", "2i", 0.4739, 0.0177, 0.1525], ["C", "2i", 0.4732, 0.7247, 0.6358], ["H", "2i", 0.0606, 0.8676, 0.1579], ["H", "2i", 0.0835, 0.2653, 0.5991], ["H", "2i", 0.1157, 0.5511, 0.4226], ["H", "2i", 0.1373, 0.6774, 0.955], ["H", "2i", 0.1292, 0.9514, 0.4513], ["H", "2i", 0.1243, 0.1549, 0.0393], ["H", "2i", 0.2081, 0.0122, 0.9618], ["H", "2i", 0.3073, 0.2874, 0.7997], ["H", "2i", 0.3165, 0.1388, 0.6229], ["H", "2i", 0.3318, 0.4918, 0.9783], ["H", "2i", 0.3282, 0.9272, 0.4184], ["H", "2i", 0.3551, 0.7775, 0.2139], ["H", "2i", 0.3906, 0.8085, 0.6419], ["H", "2i", 0.3895, 0.9785, 0.8363], ["H", "2i", 0.3974, 0.6039, 0.654], ["H", "2i", 0.4731, 0.2584, 0.0681], ["H", "2i", 0.4521, 0.6368, 0.4271], ["O", "2i", 0.0831, 0.911, 0.7042], ["O", "2i", 0.3563, 0.5049, 0.2088], ["N", "2i", 0.1123, 0.3204, 0.25]], "relaxed_in": "r²SCAN+rVV10", "starting_structure": "a measured one from the Crystallography Open Database"}, "values": {"filled_shells": {"C 2p": {"electrons_per_atom": 2.8, "centre_eV": -4.61, "lower_mark_eV": -9.1, "upper_mark_eV": -1.1}, "H 1s": {"electrons_per_atom": 0.7, "centre_eV": -5.4, "lower_mark_eV": -9.4, "upper_mark_eV": -2.6}, "O 2p": {"electrons_per_atom": 4.6, "centre_eV": -3.64, "lower_mark_eV": -6.7, "upper_mark_eV": -0.8}, "N 2p": {"electrons_per_atom": 3.5, "centre_eV": -6.51, "lower_mark_eV": -11.5, "upper_mark_eV": -1.4}}, "shares_within_0.3_eV_of_the_valence_band_top_percent": {"C 2p": 90, "H 1s": 7, "O 2p": 1, "the rest": 2}, "shares_within_0.3_eV_of_the_conduction_band_bottom_percent": {"C 2p": 66, "O 2p": 26, "H 1s": 3, "the rest": 6}, "shares_of_the_highest_filled_state_percent": {"C 2p": 92, "H 1s": 4, "O 2p": 1, "the rest": 2}, "shares_of_the_lowest_empty_state_percent": {"C 2p": 67, "O 2p": 23, "H 1s": 4, "the rest": 6}}, "ground_state": {"method": "r²SCAN+rVV10", "program": "our DFT code", "energy_above_hull_meV_per_atom": 196, "magnetic_order": "none"}, "notes_on_the_results": {"notes": ["What a shell has below the lowest energy that is counted, as in the 2s bands of N, O and F, is left out, so its count can be short. That limit may run through a band here, so the marks and centres of N 2p may depend on it."]}, "run_times": {"this_property": ["Our DFT code, r²SCAN+rVV10 single point with density of states (78 atoms, 36 k-points, 336-point k-mesh for the density of states): 2.4 min on 16 vCPUs (AMD EPYC)."]}}